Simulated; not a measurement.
{"film": "amorphous In–Ga oxide (In:Ga = 1:2)", "defect": "none", "method": "Plane-wave PAW DFT in VASP 6.6.1, with the potentials In_d, Ga_d_GW, Zn, O and H, at 450 eV, in a periodic amorphous cell of about 72 metal atoms, made self-consistent at the one k-point (¼, ¼, ¼). Each run begins with a rough one in PBEsol, which in a charged cell gives a BRMIX warning, as it starts from neutral atoms. Every run is a single point at a structure that r²SCAN relaxed in our DFT code, in a cell that a learned potential had quenched. r²SCAN and LAK are meta-GGAs, and HSE06 is a screened hybrid. A quadrupole coupling, as NMR sees it, is C_Q = eQV_zz/h, where V_zz is the largest principal value in size of the electric field gradient at the nucleus, with the atoms at rest and no spin. η is that tensor's asymmetry, from 0 to 1, and near 1 the sign of C_Q means little. Q is 2.85783 for ²H, −25.58 for ¹⁷O, 772 for ¹¹⁵In, 107 for ⁷¹Ga and 122 for ⁶⁷Zn, in mb (Pyykkö, Mol. Phys. 116, 1328, 2018), the last good to 8%. The cores are frozen, so their polarisation is left out. Semicore r²SCAN frees the s and p shells under the metals' d shells, with their _sv_GW potentials at 520 eV. In, Ga and Zn count as bonded to O within 2.65, 2.35 and 2.5 Å, and to H within 2.45, 2.2 and 2.25, and H to O within 1.3.", "film's_making": "The film is modelled by 8 cubic, periodic and stoichiometric cells of 180 atoms, with no surface and no hydrogen of their own. A learned potential cooled each from a melt, at 10 K/ps from 1,900 to 700 K, at no pressure. r²SCAN relaxed the cells to zero pressure, though a cube keeps a shear stress of about 1 GPa, and aged them: it put a vacancy (neutral, and +2) or a proton at each O, or a hydride beside each metal atom, relaxed, undid that and relaxed again, and kept any form that was over 0.04 eV lower with no O–O or metal–metal bond. A wider search can still find lower ones. A sputtered or ALD film isn't made so, and its structure may differ.", "known_errors": "Against PySCF's r²SCAN with all electrons in 11 small molecules, the gradients at In, Ga and Zn were on average 10 to 12% too small with the usual potentials, and 2 to 4% with semicore ones, which free the next s and p shells. With either they were about 4% too small at O, and 3% too large at H. In four cells of amorphous InGaZnO₄, semicore potentials raised In's by 10%, Ga's by 9% and Zn's by 4%. No value here is corrected for that. In five defects' cells with the usual potentials, a cutoff of 600 eV or four k-points moved an element's in r²SCAN by under 1% on average. No larger cell was tried, and no second code has repeated a film.", "lab_check": "Against seven measured couplings of Zn, Ga and O in crystalline oxides and hydroxides, r²SCAN's median miss was 20%, which misses our bar of 15%, LAK's 20% and HSE06's 18%. r²SCAN's were 20 to 26% too small at three Ga, 43% at the one Zn, and up to 17% too large at three O. With semicore potentials, which we tried afterwards, its median miss was 18%. We found none at In or H, or in a film.", "series": "Quadrupole couplings: perfect cells of amorphous In–Ga oxide (In:Ga = 1:2)", "cell": {"name": "cell 3", "atoms": "In24 Ga48 O108", "side_Å": 12.97, "film's_density_g/cm³": 5.82}, "¹¹⁵In": {"columns": "the atom (and its neighbours), its shortest and longest bonds in Å, C_Q in MHz in r²SCAN, LAK, HSE06 and semicore r²SCAN, and η in r²SCAN", "rows": ["0 (6 O) 2.08 2.39 -121 -119 -128 -138 0.30", "1 (6 O) 2.09 2.35 -166 -165 -173 -167 0.64", "2 (5 O) 2.05 2.19 171 169 178 187 0.31", "3 (6 O) 2.05 2.62 400 397 422 427 0.83", "4 (6 O) 2.08 2.33 247 245 258 262 0.99", "5 (5 O) 2.07 2.28 329 324 345 356 0.42", "6 (6 O) 2.12 2.39 139 -137 148 160 0.99", "7 (5 O) 2.06 2.21 -118 -118 -124 -135 0.48", "8 (5 O) 2.02 2.22 339 337 354 361 0.77", "9 (6 O) 2.12 2.38 140 140 150 150 0.93", "10 (6 O) 2.05 2.51 343 341 358 369 0.16", "11 (6 O) 2.02 2.43 -228 -225 -241 -244 0.62", "12 (6 O) 2.01 2.59 -231 -231 -242 250 0.99", "13 (5 O) 2.05 2.28 -285 -283 -302 -305 0.63", "14 (5 O) 2.04 2.26 -169 -168 -178 -187 0.58", "15 (6 O) 2.12 2.31 237 234 248 270 0.30", "16 (6 O) 2.07 2.50 -262 -260 -274 -268 0.58", "17 (7 O) 2.14 2.43 108 107 113 -118 0.96", "18 (5 O) 2.06 2.32 -130 -129 -137 -149 0.89", "19 (6 O) 2.06 2.36 -287 -287 -302 -299 0.88", "20 (6 O) 2.05 2.26 -192 -191 -200 -204 0.42", "21 (6 O) 2.09 2.62 272 268 284 300 0.70", "22 (5 O) 2.08 2.19 208 204 217 232 0.47", "23 (5 O) 2.07 2.33 272 268 286 299 0.74"], "mean_size_of_C_Q_MHz": {"all": {"r²SCAN": 225, "LAK": 223, "HSE06": 236, "semicore r²SCAN": 243}, "the 9 with 5 O": {"r²SCAN": 224, "LAK": 222, "HSE06": 236, "semicore r²SCAN": 246}, "the 14 with 6 O": {"r²SCAN": 233, "LAK": 231, "HSE06": 245, "semicore r²SCAN": 251}}}, "⁷¹Ga": {"columns": "the atom (and its neighbours), its shortest and longest bonds in Å, C_Q in MHz in r²SCAN, LAK, HSE06 and semicore r²SCAN, and η in r²SCAN", "rows": ["24 (4 O) 1.82 1.88 -18.1 -18.1 -18.9 -20.6 0.29", "25 (4 O) 1.85 1.88 -22.2 -22.4 -23.3 -24.3 0.51", "26 (4 O) 1.82 1.93 -18.2 -18.2 -19.0 -19.4 0.64", "27 (4 O) 1.86 1.92 -11.0 -11.0 -11.3 -12.3 0.89", "28 (6 O) 1.94 2.08 8.7 8.7 9.1 10.0 0.17", "29 (5 O) 1.83 2.04 -19.4 -19.5 -20.1 -20.7 0.44", "30 (4 O) 1.79 1.91 -18.3 -18.4 -18.9 -19.8 0.30", "31 (4 O) 1.87 1.92 -12.8 -12.9 -13.0 -14.0 0.83", "32 (5 O) 1.87 2.22 -18.0 -18.2 -18.6 -19.5 0.42", "33 (4 O) 1.78 1.84 -18.4 -18.4 -19.1 -20.4 0.74", "34 (5 O) 1.86 2.00 10.6 10.7 10.9 11.6 0.86", "35 (5 O) 1.82 2.29 -23.4 -23.6 -24.3 -25.6 0.94", "36 (4 O) 1.82 1.90 10.8 10.9 11.2 12.1 0.63", "37 (6 O) 1.91 2.29 -7.8 -7.9 -8.1 -8.9 0.49", "38 (4 O) 1.82 1.91 -14.4 -14.3 -15.0 -15.7 0.88", "39 (4 O) 1.83 1.86 5.1 5.1 5.2 5.6 0.50", "40 (5 O) 1.89 2.04 12.7 12.7 13.2 14.1 0.43", "41 (4 O) 1.80 1.94 22.1 22.2 23.0 24.4 0.54", "42 (4 O) 1.83 1.88 6.6 6.7 6.8 7.3 0.14", "43 (6 O) 1.93 2.12 -12.9 -13.1 -13.4 -14.5 0.89", "44 (4 O) 1.82 1.91 17.5 17.6 18.5 19.3 0.93", "45 (4 O) 1.84 1.92 -14.8 -14.8 -15.3 -16.1 0.67", "46 (5 O) 1.90 2.00 13.5 13.6 13.8 15.1 0.33", "47 (5 O) 1.89 1.97 -9.8 -9.8 -10.1 -10.1 0.83", "48 (4 O) 1.82 1.89 20.2 20.3 20.7 22.2 0.27", "49 (5 O) 1.85 2.11 24.6 24.7 25.5 26.9 0.71", "50 (5 O) 1.86 2.02 26.3 26.5 27.1 28.5 0.78", "51 (5 O) 1.85 2.05 25.9 26.2 26.9 28.0 0.28", "52 (4 O) 1.81 1.90 21.1 21.0 22.0 22.7 0.35", "53 (4 O) 1.81 1.88 11.3 11.2 11.6 12.0 0.33", "54 (4 O) 1.83 1.91 18.0 18.0 18.7 19.7 0.75", "55 (5 O) 1.87 2.13 -17.5 -17.8 -18.0 -18.9 0.79", "56 (4 O) 1.78 1.90 -27.8 -27.9 -28.9 -30.0 0.31", "57 (5 O) 1.91 2.00 -13.0 -13.1 -13.4 -14.4 0.33", "58 (5 O) 1.87 2.12 -14.4 -14.5 -14.9 -15.9 0.30", "59 (4 O) 1.83 1.95 22.6 22.7 23.5 24.7 0.62", "60 (5 O) 1.91 2.03 15.5 15.7 16.0 16.7 0.30", "61 (5 O) 1.86 2.16 12.9 12.9 13.2 14.3 0.81", "62 (4 O) 1.85 1.88 16.7 16.5 17.1 18.4 0.41", "63 (6 O) 1.89 2.25 18.2 18.6 18.7 19.0 0.22", "64 (4 O) 1.79 1.89 -16.6 -16.6 -17.3 -17.9 0.35", "65 (4 O) 1.83 1.88 -10.9 -10.9 -11.4 -12.1 0.57", "66 (5 O) 1.85 2.11 -14.7 -14.8 -15.5 -16.1 0.55", "67 (4 O) 1.83 1.91 24.8 24.8 25.6 27.0 0.15", "68 (4 O) 1.79 1.93 30.6 30.8 31.5 32.6 0.42", "69 (5 O) 1.87 2.12 -12.6 -12.6 -13.0 -13.6 0.69", "70 (5 O) 1.82 2.31 -28.8 -29.1 -29.9 -30.5 0.32", "71 (4 O) 1.80 1.94 22.4 22.5 23.5 24.6 0.69"], "mean_size_of_C_Q_MHz": {"all": {"r²SCAN": 17.0, "LAK": 17.1, "HSE06": 17.6, "semicore r²SCAN": 18.5}, "the 26 with 4 O": {"r²SCAN": 17.4, "LAK": 17.5, "HSE06": 18.1, "semicore r²SCAN": 19.1}, "the 18 with 5 O": {"r²SCAN": 17.4, "LAK": 17.6, "HSE06": 18.0, "semicore r²SCAN": 18.9}, "the 4 with 6 O": {"r²SCAN": 11.9, "LAK": 12.1, "HSE06": 12.3, "semicore r²SCAN": 13.1}}}, "¹⁷O": {"columns": "the atom (and its neighbours), its shortest and longest bonds in Å, C_Q in MHz in r²SCAN, LAK, HSE06 and semicore r²SCAN, and η in r²SCAN", "rows": ["72 (In2Ga) 1.83 2.22 5.41 5.13 5.61 5.42 0.38", "73 (In2Ga) 1.81 2.08 5.54 5.17 5.76 5.54 0.20", "74 (Ga3) 1.84 1.92 7.03 6.68 7.19 7.05 0.17", "75 (InGa2) 1.89 2.20 4.61 4.28 4.83 4.63 0.49", "76 (InGa2) 1.85 2.28 3.01 2.87 3.08 3.02 0.68", "77 (In2Ga) 1.85 2.07 4.50 4.20 4.70 4.50 0.17", "78 (Ga3) 1.85 1.95 6.00 5.61 6.20 6.02 0.22", "79 (Ga3) 1.88 1.96 6.34 5.94 6.56 6.35 0.31", "80 (InGa2) 1.83 2.15 5.93 5.49 6.17 5.95 0.67", "81 (In2Ga2) 1.91 2.39 2.83 2.66 2.93 2.81 0.08", "82 (InGa3) 1.94 2.23 1.45 1.41 1.44 1.46 0.77", "83 (InGa3) 1.90 2.59 3.90 3.65 4.05 3.91 0.29", "84 (InGa2) 1.91 2.10 3.38 3.14 3.56 3.38 0.22", "85 (In2Ga2) 1.96 2.26 3.97 3.72 4.14 3.97 0.72", "86 (InGa2) 1.82 2.17 4.35 4.09 4.50 4.35 0.53", "87 (Ga3) 1.78 1.94 5.05 4.78 5.20 5.07 0.74", "88 (In3Ga) 1.98 2.25 -2.29 -2.28 -2.27 -2.29 0.80", "89 (InGa2) 1.85 2.22 4.47 4.24 4.62 4.48 0.41", "90 (In2Ga2) 1.86 2.62 -2.73 -2.56 -2.85 -2.74 0.39", "91 (InGa2) 1.88 2.15 -5.02 -4.76 5.25 5.03 1.00", "92 (In2Ga) 1.88 2.06 5.43 5.01 5.70 5.43 0.88", "93 (In3Ga) 1.93 2.35 1.30 -1.29 1.37 1.29 0.94", "94 (In2Ga) 1.86 2.10 6.11 5.75 6.32 6.12 0.66", "95 (In2Ga2) 1.95 2.39 -2.48 -2.39 -2.54 -2.49 0.65", "96 (Ga3) 1.85 1.94 6.59 6.29 6.74 6.61 0.36", "97 (In2Ga) 1.78 2.13 6.37 5.98 6.59 6.37 0.23", "98 (InGa3) 1.88 2.33 1.97 1.85 2.04 1.97 0.64", "99 (Ga3) 1.88 1.95 6.25 5.90 6.43 6.26 0.22", "100 (In2Ga) 1.89 2.11 3.22 2.92 3.47 3.23 0.82", "101 (Ga3) 1.83 2.00 5.60 5.35 5.74 5.61 0.42", "102 (InGa2) 1.83 2.14 4.89 4.63 5.04 4.90 0.14", "103 (In2Ga2) 1.88 2.31 2.89 2.76 2.95 2.90 0.47", "104 (In2Ga) 1.80 2.22 3.90 -3.58 4.18 3.91 0.98", "105 (InGa2) 1.83 2.12 4.84 4.54 5.05 4.86 0.13", "106 (Ga3) 1.82 2.04 5.24 5.00 5.37 5.25 0.59", "107 (In2Ga) 1.79 2.12 -4.90 -4.60 5.14 -4.92 1.00", "108 (In2Ga2) 1.90 2.29 -2.78 -2.59 -2.90 -2.77 0.90", "109 (In2Ga2) 1.85 2.37 1.74 1.63 -1.84 1.75 0.99", "110 (InGa2) 1.89 2.06 4.59 4.29 4.80 4.59 0.59", "111 (In3Ga) 2.07 2.25 2.07 1.92 2.22 2.07 0.78", "112 (InGa2) 1.86 2.26 5.44 5.10 5.65 5.47 0.18", "113 (InGa2) 1.87 2.22 4.08 3.78 4.33 4.09 0.33", "114 (In2Ga) 1.84 2.12 4.34 4.00 4.60 4.34 0.25", "115 (InGa2) 1.83 2.36 5.19 4.89 5.40 5.21 0.68", "116 (InGa2) 1.83 2.16 4.47 4.17 4.67 4.48 0.94", "117 (InGa2) 1.83 2.12 4.44 4.09 4.66 4.44 0.62", "118 (In3Ga) 1.93 2.29 2.30 2.22 2.36 2.30 0.76", "119 (Ga3) 1.91 2.00 5.53 5.23 5.74 5.55 0.17", "120 (Ga3) 1.88 1.99 5.46 5.06 5.68 5.47 0.58", "121 (InGa2) 1.82 2.08 4.32 3.99 4.56 4.34 0.36", "122 (InGa2) 1.85 2.14 4.30 3.99 4.50 4.31 0.80", "123 (InGa2) 1.87 2.12 6.03 5.66 6.27 6.03 0.24", "124 (Ga4) 1.88 2.08 -2.98 -2.83 -3.11 -2.98 0.79", "125 (InGa2) 1.86 2.13 2.17 2.10 2.21 2.18 0.84", "126 (Ga3) 1.83 1.93 6.40 6.03 6.61 6.42 0.16", "127 (Ga3) 1.85 1.90 5.79 5.45 5.95 5.81 0.58", "128 (InGa3) 1.90 2.24 1.60 1.50 1.64 1.61 0.08", "129 (In2Ga) 1.84 2.09 4.95 4.59 5.17 4.95 0.33", "130 (InGa2) 1.82 2.30 2.51 2.29 2.64 2.53 0.77", "131 (Ga3) 1.84 1.89 6.45 6.05 6.66 6.48 0.25", "132 (In2Ga2) 1.89 2.43 2.16 2.00 2.29 2.17 0.94", "133 (InGa2) 1.85 2.30 6.17 5.75 6.41 6.19 0.61", "134 (In3Ga) 1.88 2.51 -1.91 -1.91 2.00 -1.92 0.96", "135 (InGa3) 1.93 2.43 2.86 2.77 2.91 2.86 0.94", "136 (InGa2) 1.97 2.11 3.77 3.58 3.90 3.77 0.48", "137 (In2Ga) 1.83 2.20 5.23 4.82 5.48 5.22 0.23", "138 (Ga3) 1.86 1.91 4.39 4.17 4.56 4.41 0.38", "139 (Ga3) 1.85 1.99 4.51 4.20 4.72 4.54 0.40", "140 (InGa2) 1.87 2.11 6.10 5.72 6.32 6.11 0.56", "141 (In2Ga) 1.82 2.17 4.35 4.00 4.61 4.36 0.41", "142 (Ga3) 1.87 1.93 5.64 5.26 5.86 5.67 0.42", "143 (In3) 2.08 2.15 5.01 4.65 5.27 5.01 0.28", "144 (Ga3) 1.82 2.31 5.15 4.81 5.34 5.18 0.30", "145 (InGa2) 1.85 2.06 5.30 4.92 5.57 5.29 0.17", "146 (In2Ga2) 1.84 2.29 -3.54 -3.39 -3.63 -3.54 0.69", "147 (In3) 2.02 2.12 5.74 5.33 5.99 5.74 0.46", "148 (Ga3) 1.89 2.05 5.98 5.61 6.19 6.00 0.36", "149 (In2Ga) 1.82 2.24 5.43 5.09 5.66 5.44 0.43", "150 (InGa3) 1.85 2.50 -2.67 -2.54 -2.77 -2.67 0.96", "151 (In2Ga2) 1.85 2.62 4.61 4.27 4.83 4.61 0.52", "152 (InGa3) 1.88 2.39 2.62 2.48 2.70 2.62 0.52", "153 (InGa2) 1.88 2.08 4.70 4.44 4.86 4.70 0.43", "154 (In2Ga) 1.91 2.15 -2.78 -2.73 -2.80 -2.78 0.73", "155 (In3Ga) 1.95 2.24 1.21 1.15 -1.25 1.19 0.97", "156 (InGa2) 1.82 2.12 4.01 3.76 4.17 4.02 0.67", "157 (InGa2) 1.81 2.21 -4.70 -4.44 -4.87 -4.71 0.89", "158 (In2Ga2) 1.84 2.32 1.78 1.61 1.92 1.81 0.27", "159 (In3Ga) 1.92 2.38 -1.29 -1.20 -1.35 -1.28 0.59", "160 (In2Ga) 1.99 2.14 6.01 5.75 6.18 6.00 0.72", "161 (Ga3) 1.83 2.25 5.04 4.67 5.29 5.06 0.24", "162 (In2Ga) 1.91 2.15 4.65 4.42 4.84 4.67 0.34", "163 (InGa3) 1.87 2.31 -3.18 -3.04 -3.24 -3.19 0.35", "164 (InGa2) 1.94 2.19 2.98 2.85 3.10 2.99 0.84", "165 (Ga3) 1.82 2.02 4.86 4.60 5.01 4.87 0.47", "166 (In2Ga) 1.85 2.05 2.57 2.29 2.79 2.59 0.33", "167 (InGa3) 1.94 2.29 3.17 3.01 3.30 3.17 0.41", "168 (In2Ga2) 1.83 2.33 -2.30 -2.15 -2.39 -2.31 0.88", "169 (In2Ga) 1.79 2.17 5.56 5.24 5.77 5.57 0.28", "170 (Ga3) 1.80 2.22 5.03 4.77 5.16 5.05 0.65", "171 (InGa2) 1.85 2.15 6.18 5.79 6.42 6.18 0.34", "172 (Ga3) 1.86 1.97 6.13 5.79 6.31 6.14 0.26", "173 (InGa2) 1.84 2.13 5.54 5.17 5.74 5.55 0.49", "174 (InGa2) 1.84 2.32 4.97 4.64 5.16 4.98 0.76", "175 (InGa3) 1.95 2.19 2.67 2.65 2.62 2.68 0.67", "176 (In2Ga) 1.91 2.05 5.21 4.79 5.47 5.21 0.24", "177 (InGa2) 1.84 2.14 5.65 5.35 5.81 5.67 0.27", "178 (InGa2) 1.85 2.26 6.01 5.59 6.24 6.03 0.24", "179 (In2Ga) 1.79 2.17 -3.70 -3.55 -3.79 -3.69 0.77"], "mean_size_of_C_Q_MHz": {"all": {"r²SCAN": 4.3, "LAK": 4.04, "HSE06": 4.47, "semicore r²SCAN": 4.31}, "the 78 with 3 metals": {"r²SCAN": 4.99, "LAK": 4.68, "HSE06": 5.19, "semicore r²SCAN": 5.0}, "the 30 with 4 metals": {"r²SCAN": 2.51, "LAK": 2.38, "HSE06": 2.59, "semicore r²SCAN": 2.51}}}, "run_times": ["r²SCAN ground state, with core levels and field gradients, in VASP (180 atoms): 1,068 s on 16 vCPUs (Intel Xeon).", "LAK ground state, with core levels and field gradients, in VASP (180 atoms): 976 s on 16 vCPUs (Intel Xeon).", "HSE06 ground state, with core levels and field gradients, in VASP (180 atoms): 4,736 s on 16 vCPUs (AMD EPYC).", "semicore r²SCAN ground state, with core levels and field gradients, in VASP (180 atoms): 2,527 s on 16 vCPUs (AMD EPYC)."]}